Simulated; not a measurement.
{"formula": "GaAl2Sb3", "space_group": "Cc", "property": "point defect", "of": {"defect": "Fe on Ga's site"}, "method": {"name": "r²SCAN+rVV10 supercell at one k-point, searched from several starting structures in PBEsol, corrected for its size, and set against HSE06's band edges", "program": "VASP 6.6.1, with our DFT code for the band edges and the permittivity, and pydefect 0.10.1 for the correction", "known_error": "Twenty-nine levels of Ti to Cu, nearly all in tetrahedral semiconductors, were 0.2 eV from measured ones on average, but both in gaps of over 3.5 eV were 0.8 too high; formation energies were 0.5 eV off for Schottky and Frenkel pairs, nearly all in halides, and a like calculation of neutral oxygen vacancies was 0.8 eV off."}, "notes": ["Charges from +1 to −3 were calculated, in a supercell of 48 atoms whose images lie 11.5 Å apart. There, at one mean-value k-point, away from Γ, VASP relaxed 23 defect structures with PBEsol, and then, with r²SCAN+rVV10, the best at each charge that the defect held. A relaxation stops, often at its first step in the second functional, once it is predicted to gain under 4 meV more in the first or 8 meV in the second, and that gain is counted. One that runs out of steps may have up to 50 meV left. The size correction (after Kumagai and Oba) uses a static permittivity of 12.7 to 12.8 by axis.", "Only the nearest neighbours are listed, so longer bonds may be left out.", "The remaining notes are on the crystal's structure and ground state.", "The gap in r²SCAN+rVV10 is typically 20 to 30% too narrow, by our tests.", "With spin–orbit coupling a gap in r²SCAN+rVV10 is usually too narrow, so it needn't be nearer the real one than the gap without."], "caution": "Some of these results are doubtful; see the notes after them.", "structure": {"cell": {"a": 7.518, "b": 13.024, "c": 7.519, "beta": 109.38}, "sites": [["Ga", "4a", 0, 0.0828, 0], ["Al", "4a", -0.0003, 0.2496, 0.5], ["Al", "4a", 0.0005, 0.4165, 1.0003], ["Sb", "4a", 0.1244, 0.0826, 0.3736], ["Sb", "4a", 0.1244, 0.2489, 0.8752], ["Sb", "4a", 0.1266, 0.4166, 0.3756]], "relaxed_in": "r²SCAN+rVV10", "starting_structure": "a calculated one from the Alexandria database"}, "values": {"host_band_gap_eV": 1.58, "stable_charges": [0, -1, -2], "transition_levels": [{"charges": "0/-1", "above_valence_band_eV": 0.56, "below_conduction_band_eV": 1.02}, {"charges": "-1/-2", "above_valence_band_eV": 1.38, "below_conduction_band_eV": 0.2}], "formation_energy_with_fermi_level_at_valence_band_top_eV": {"0": 1.45, "-1": 2.01, "-2": 3.39, "-3": 5.72}, "formation_energy_with_fermi_level_in_mid_gap_eV": 1.22, "growth_for_these_energies": {"favours_the_defect": "most", "chemical_potentials_from_elements_at_0_K_eV": {"Fe": -0.09, "Ga": -0.41}, "in_equilibrium_with": ["elemental Sb", "solid AlSb from the Materials Project", "solid Fe₃Al from our own calculations"]}, "unpaired_electrons": {"0": 5, "-1": 4, "-2": 3}, "capture_of_a_carrier": {"charge_before": 0, "captures": "electron", "zero_phonon_line_eV": 1.02, "relaxation_energy_eV": 0.07, "mean_phonon_energy_meV": null, "huang_rhys_factor": null, "classical_barrier_to_nonradiative_capture_eV": null, "emission_peak_if_radiative_eV": 0.95, "emission_width_at_300_K_eV": 0.14}}, "ground_state": {"method": "r²SCAN+rVV10", "program": "our DFT code", "energy_above_hull_meV_per_atom": 3, "magnetic_order": "none"}, "notes_on_the_results": {"notes": ["Aligned by the mean electrostatic potential, HSE06's valence-band top lies 0.18 eV below r²SCAN+rVV10's, and its conduction-band bottom 0.15 eV above r²SCAN+rVV10's, whose gap is 1.25 eV with the supercell's settings. These values leave out spin–orbit coupling, which narrows the ground state's gap by 0.21 eV. Unless it is said below, a deep level stays put while those edges move, so its depth changes by that edge's shift.", "At a charge of −1, with four unpaired electrons and 94% of the atoms' spin on one Fe, it has 4 Sb at 2.60 Å, where Ga had 4 Sb at 2.65 Å. At a charge of −2, with three unpaired electrons and 95% of the atoms' spin on one Fe, it has 4 Sb at 2.56 Å, where Ga had 4 Sb at 2.65 Å. At a charge of 0, with five unpaired electrons and 86% of the atoms' spin on one Fe, it has 4 Sb at 2.61 Å, where Ga had 4 Sb at 2.65 Å.", "These energies put the crystal 3 meV per atom above its competing phases of other formulas, which is within the functional's error, so it is taken as level with them, which narrows the chemical potentials' range or fixes them.", "At a charge of 0 the defect can capture an electron from the conduction-band bottom, which frees 1.02 eV. The atoms then move, by 1.0 amu^½ Å in mass-weighted distance, and give 0.07 eV to phonons, so the emission peaks at 0.95 eV. They relax too little within the cell for the phonons' energy to be told from noise, but by a classical estimate the band is 0.14 eV wide at half its height at 300 K. As it came, that energy is 30 meV, for a Huang–Rhys factor of 2.2, which is only for information. The two states' parabolas cross 3.4 eV up, which is the classical barrier to capture without light. Any error in HSE06's gap passes into these energies. This isn't the light of a transition within Fe's own d or f shells, which wasn't calculated. With so little relaxation the barrier can't be told from noise either. In our tests in GaN, this method's emission peaks were 0.15 to 0.9 eV too low.", "Where Fe has a partly filled d or f shell, its levels are less sure, since r²SCAN misplaces such a shell. That near the conduction-band bottom, and at so high a charge, (−1/−2) may not lie in the gap at all, given the error of the correction for the cell's size."]}, "run_times": {"this_property": ["Our DFT code, r²SCAN single point, 2 runs (12 atoms): 10 s (3×3×3 k-mesh) and 43 s (5×5×5 k-mesh) on 4 vCPUs.", "Our DFT code, r²SCAN single point with band energies (12 atoms, 3×3×3 k-mesh, bands at 76 k-points): 12 s on 16 vCPUs (Intel Xeon).", "Our DFT code, r²SCAN single point with band energies, 4 runs (12 atoms): from 11 s (3×3×3 k-mesh, bands at 9 k-points) to 20 s (4×4×4 k-mesh, bands at 4 k-points) on 4 vCPUs (AMD EPYC), summing to 67 s.", "Our DFT code, HSE06 single point with band energies (12 atoms, 36 k-points, bands at 2 k-points): 2.2 min on 16 vCPUs (AMD EPYC).", "Our DFT code, r²SCAN DFPT Γ-point phonons, permittivity and Born charges with their ground state (12 atoms, 4×4×4 k-mesh, 6×6×6 k-mesh for the density and further k-points of its own for the field's response): 4.3 min on 16 vCPUs (AMD EPYC).", "pydefect, finite-size charge corrections, 25 runs: 2 to 4 s each on 4 vCPUs, summing to 63 s.", "Its runs, timed or not, include those on the perfect crystal, and any on an element, but not those behind its hull of competing phases."]}}